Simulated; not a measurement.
{"formula": "ZrPt", "space_group": "Cmcm", "property": "relaxed structure and ground state", "method": {"name": "rVV10", "program": "VASP 6.6.1", "in_general": "The crystal is relaxed with density functional theory in VASP, a plane-wave PAW code, using rVV10, a nonlocal van der Waals functional, with spin. DFT starts from a learned potential's guess (PET-MAD or PET-OMat) where that lies near the starting structure, and from the starting structure too where the guess goes far. A few collinear magnetic orders are tried wherever a moment survives, and the relaxation keeps the starting symmetry unless such an order lowers it. All this is at 0 K, for perfectly ordered crystals, without zero-point energy, spin–orbit coupling or a Hubbard U. VASP gives the energies, forces and stresses, and our own optimiser moves the atoms and the cell, with the stress corrected for the finite cutoff."}, "structure": {"cell": {"a": 3.467, "b": 10.506, "c": 4.361}, "sites": [["Zr", "4c", 0, 0.1415, 0.25], ["Pt", "4c", 0, 0.407, 0.25]], "relaxed_in": "rVV10", "starting_structure": "a calculated one from the Materials Project", "before_relaxation": {"space_group": "Cmcm", "cell": {"a": 3.433, "b": 10.407, "c": 4.282}, "sites": [["Zr", "4c", 0, 0.1413, 0.25], ["Pt", "4c", 0, 0.4077, 0.25]]}}, "values": {"volume_Å3_per_atom": 19.86, "density_g_per_cm3": 11.97, "formation_energy_eV_per_atom": -1.073, "band_gap_eV": 0.0, "magnetic_order": "none"}, "notes_on_the_results": {"notes": ["Relaxed ZrPt: space group Cmcm, 4 atoms in the primitive cell, 19.86 Å³ per atom, 11.97 g/cm³", "Neighbours: Zr has 7 Pt (1 at 2.79, 4 at 2.83 and 2 at 3.01 Å) and 8 Zr (2 at 3.47, 4 at 3.60 and 2 at 3.69 Å). Pt has 7 Zr (1 at 2.79, 4 at 2.83 and 2 at 3.01 Å) and 2 Pt at 2.93 Å.", "Formation energy: −1.073 eV per atom, from hcp Zr (space group P6_3/mmc) and fcc Pt (space group Fm-3m).", "Magnetism: no moments. No lower state came from starting with parallel spins.", "Band gap (rVV10): none, so it is a metal. The density of states at the Fermi level, averaged over about 0.1 eV, is 0.41 per eV per atom."]}, "run_times": {"this_calculation": ["VASP, rVV10 single point, 3 runs (4 atoms, light settings): from 38 s (72 k-points, spin-polarised) to 63 s (270 k-points, spin-polarised) on 16 vCPUs (AMD EPYC), summing to 2.3 min.", "The learned potential PET-OMat, finite-difference Hessian to precondition DFT's relaxation, 2 runs (4 atoms): 11 to 12 s each on 4 vCPUs (AMD EPYC).", "VASP, rVV10 relaxation, 2 runs (4 atoms, 4 steps): 1.9 min (240 k-points) and 5.8 min (1,350 k-points) on 16 vCPUs.", "VASP, rVV10 single point with band energies (4 atoms, 540 k-points, bands at 244 k-points): 74 s on 16 vCPUs (Intel Xeon).", "Together these used 3.0 vCPU-hours."]}}